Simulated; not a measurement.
{"formula": "KAg3VSe4", "space_group": "P-43m", "property": "orbital make-up of the electronic states", "method": {"name": "r²SCAN+rVV10, with Löwdin's projections of the states", "program": "our DFT code", "known_error": "In our tests on 61 crystals, our DFT code and VASP agreed within 0.05 eV on a centre and 1 point on a share nine times in ten, but another choice of orbitals often changes a share by 10 to 60% of itself, and typically moves a centre by 0.1 eV, or by 0.3 for an early metal's d and 0.7 for a metal's p."}, "notes": ["Our DFT code projects the states on free atoms' orbitals, made orthogonal by Löwdin's method, and our own script averages over energy, so counts and shares are approximate.", "A shell's centre is the mean energy of the middle 80% of its filled states, over all its element's atoms, and its marks are the means around their 10% and 90% points. Its count includes its share of the bonds, so a formally empty shell has one too.", "Energies are from the Fermi level, and states are counted down to −12 eV, or −17 for K 3p, V 3d and Se 4p. A shell may have gaps between its marks, so its centre is a mean and needn't be a level. Weight in a distant band can pull a mark far out, and the centre too.", "Densities of states are of both spins, and are converged to about 5%, except beside narrow peaks and in dips. Those at the Fermi level are averaged over about 0.1 eV, so beside a steep edge they take in its tail.", "The empty d shell of K isn't projected on, though those of Ca, Sr and Ba are. So the other atoms' figures take in part of that weight, and can read up to about a fifth higher than they would beside one of those three.", "The rest of the states lies in shells that aren't named, such as most elements' outer s, or in no orbital, as between the atoms. Most metals' empty p shells aren't projected on, so their neighbours' counts and shares take in part of that weight.", "These states are calculated without spin–orbit coupling, which would split Se 4p.", "The remaining notes are on the crystal's structure and ground state.", "r²SCAN+rVV10 can give a metal moments that are too large, or that the real one lacks, and can choose the wrong order."], "caution": "The crystal's structure or ground state is in some doubt; see the notes after the results.", "structure": {"cell": {"a": 6.332}, "sites": [["K", "1a", 0, 0, 0], ["Ag", "3c", 0, 0.5, 0.5], ["V", "1b", 0.5, 0.5, 0.5], ["Se", "4e", 0.2828, 0.2828, 0.2828]], "relaxed_in": "r²SCAN+rVV10", "starting_structure": "a calculated one from the Open Quantum Materials Database"}, "values": {"filled_shells": {"K 3p": {"electrons_per_atom": 6.0, "centre_eV": -14.65, "lower_mark_eV": -14.7, "upper_mark_eV": -14.1}, "Ag 4d": {"electrons_per_atom": 9.8, "centre_eV": -4.25, "lower_mark_eV": -5.3, "upper_mark_eV": -2.5}, "V 3d": {"electrons_per_atom": 3.8, "centre_eV": -2.67, "lower_mark_eV": -5.6, "upper_mark_eV": -0.4}, "Se 4p": {"electrons_per_atom": 4.8, "centre_eV": -3.43, "lower_mark_eV": -5.3, "upper_mark_eV": -1.2}}, "states_at_the_fermi_level_per_eV_per_atom": 0.19, "mean_states_per_eV_per_atom_in_ranges_from_the_fermi_level": {"−1.5 to 0 eV": 0.45, "−0.3 to 0 eV": 0.12, "0 to 0.3 eV": 0.37, "0 to 1.5 eV": 0.38}, "shares_at_the_fermi_level_percent": {"V 3d": 64, "Se 4p": 25, "Ag 4d": 6, "the rest": 5}, "states_at_the_fermi_level_per_eV_per_atom_of_its_element": {"Ag 4d": 0.031, "V 3d": 1.06, "Se 4p": 0.11}}, "ground_state": {"method": "r²SCAN+rVV10", "program": "our DFT code", "energy_above_hull_meV_per_atom": 90, "magnetic_order": "antiferromagnetic", "kind_of_order_is_decided_in_this_method": false}, "notes_on_the_results": {"notes": ["Within 1.5 eV of the Fermi level the density of states, per eV and atom and averaged over about 0.1 eV, is highest (1.07) at −1.25 eV. It stays above half of that from −1.48 to −0.98 eV. Unaveraged, it is under 0.002, as in a gap or a very light band, from about +0.27 to +0.77 eV.", "The remaining notes are on the crystal's structure and ground state.", "The magnetic order is undecided, since the lowest states are too close to rank with confidence.", "The V ions lie on a symmetry axis and, by a rough count from the net moment, may have their d level partly filled. Uniform strains that split it led to no clearly lower state, but no run started from a Jahn–Teller distortion that alternates from ion to ion. So r²SCAN+rVV10 could have missed a gap that needs such a distortion, or an order of the orbitals or charges.", "In its magnetic order, a distortion strains the crystal by up to 2.1%, which is averaged out in the structure that is given.", "The ground state's bands, in r²SCAN+rVV10, touch or overlap only slightly, and that functional can close a real gap."]}, "run_times": {"this_property": ["Our DFT code, r²SCAN+rVV10 single point with density of states (18 atoms, 108 k-points, 726-point k-mesh for the density of states, spin-polarised): 5.8 min on 16 vCPUs (Intel Xeon)."]}}